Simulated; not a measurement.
{"title": "SiH₃CH₃(g) → SiH₂CH₃* + H*, at the two atoms of one dimer (bare Si and bare Si) on Si(001)-2×1", "sort": "dissociative adsorption", "process": "epitaxy on Si from the vapour, or its doping, pretreatment or contamination", "equation": "SiH₃CH₃(g) → SiH₂CH₃* + H*", "surface": "Si(001)-2×1: rows of dimers, eight to a cell. It is clean. The site is the two atoms of one dimer (Si and Si), which are bare. In the equation, * marks a group on the surface.", "molecules": ["methylsilane"], "series": [{"series": "dissociative adsorption, as the reaction changes (crystal: Si; face: (001)-2×1; cover of the other sites: none; at the two atoms of one dimer (bare Si and bare Si))", "what_changes": "the reaction", "here": "SiH₃CH₃(g) → SiH₂CH₃* + H*"}, {"series": "dissociative adsorption, as the crystal changes (reaction: SiH₃CH₃(g) → SiH₂CH₃* + H*; face: (001)-2×1; cover of the other sites: none; site: the two atoms of one dimer)", "what_changes": "the crystal", "here": "Si, at the two atoms of one dimer (bare Si and bare Si)"}, {"series": "dissociative adsorption, as the crystal changes (reaction: SiH₃CH₃(g) → SiH₂CH₃* + H*; face: (001)-2×1; cover of the other sites: none; strain: that of growth on Si; at the two atoms of one dimer (bare Si and bare Si))", "what_changes": "the crystal", "here": "Si"}, {"series": "dissociative adsorption, as the face changes (reaction: SiH₃CH₃(g) → SiH₂CH₃* + H*; crystal: Si; cover of the other sites: none)", "what_changes": "the face", "here": "(001)-2×1, at the two atoms of one dimer (bare Si and bare Si)"}, {"series": "dissociative adsorption, as the cover of the other sites changes (reaction: SiH₃CH₃(g) → SiH₂CH₃* + H*; crystal: Si; face: (001)-2×1; at the two atoms of one dimer (bare Si and bare Si))", "what_changes": "the cover of the other sites", "here": "none"}, {"series": "dissociative adsorption, as the site changes (reaction: SiH₃CH₃(g) → SiH₂CH₃* + H*; crystal: Si; face: (001)-2×1; cover of the other sites: none)", "what_changes": "the site", "here": "at the two atoms of one dimer (bare Si and bare Si)"}, {"series": "dissociative adsorption, as the site's atoms change (reaction: SiH₃CH₃(g) → SiH₂CH₃* + H*; crystal: Si; face: (001)-2×1; cover of the other sites: none; site: the two atoms of one dimer)", "what_changes": "the site's atoms", "here": "at the two atoms of one dimer (bare Si and bare Si)"}, {"series": "dissociative adsorption, as the strain changes (reaction: SiH₃CH₃(g) → SiH₂CH₃* + H*; crystal: Si; face: (001)-2×1; cover of the other sites: none; at the two atoms of one dimer (bare Si and bare Si))", "what_changes": "the strain", "here": "none"}, {"series": "dissociative adsorption, as the top layers change (reaction: SiH₃CH₃(g) → SiH₂CH₃* + H*; crystal: Si; face: (001)-2×1; cover of the other sites: none; site: the two atoms of one dimer)", "what_changes": "the top layers", "here": "the crystal's own, at the two atoms of one dimer (bare Si and bare Si)"}, {"series": "dissociative adsorption, as a guest atom changes (reaction: SiH₃CH₃(g) → SiH₂CH₃* + H*; crystal: Si; face: (001)-2×1; cover of the other sites: none; at the two atoms of one dimer (bare Si and bare Si))", "what_changes": "a guest atom", "here": "none"}], "method": {"slab": "The slab has 7 atomic layers, and was built at the bulk's r²SCAN+rVV10 lattice constants. Its lowest two layers are held, as is the underside's ending of H. The top's reconstruction and cover were chosen, and weren't tested against others. For this record DFT relaxed all but the 64 held atoms of the slab's 144 (Si₁₁₂H₃₂), in a periodic cell of 15.37 by 15.37 Å at 90° (2.36 nm²) that is 27.5 Å high.", "dft": "Plane-wave PAW DFT in our DFT code, with a cutoff of 510 eV (around which the plane waves fade out), the single k-point (0.25, 0.25), Gaussian smearing of 0.02 eV and a dipole correction. Each gas is one molecule in a box, at the same cutoff. Structures were converged on r²SCAN+rVV10's own forces, to 0.03 eV/Å unless a doubt says otherwise, by our optimiser, in which a learned potential only chooses the next point. Each energy is then a single point with a search for lower electronic states, magnetic ones included. The values in HSE06-D3(BJ), rev-vdW-DF2 and RPBE are such single points on r²SCAN+rVV10's structures, and not those methods' own minima or saddles. RPBE has no dispersion term, so can put a state that dispersion binds, as it does a large adsorbed molecule, far too high.", "search": "Paths were searched with the potential PET-MAD (PET-MAD-S 1.6, learned from r²SCAN without spin), with D3(BJ) added. From 2 choices of reacting atoms it relaxed 220 poses with the bonds half made, tried to climb from 39 of them to saddles, and drove the bonds from 20 other starts, and found 12 paths, repeats included. Some of those tries were on this slab with its other bare atoms of group IV capped by H, since the potential can let them catch the fragments. A saddle from there was only a first guess on the bare slab. 2 of the lowest paths were then tried in DFT. The record gives one that runs downhill from the gas if there is one, and otherwise the lowest, preferring those without side reactions. Each saddle has a negative curvature in DFT, and was followed down on both sides. A lower path, or another reaction altogether, may exist. Any barrier between the gas and the path's start wasn't searched for in DFT.", "zero_point_terms": "They are harmonic, from the vibrations of 14 atoms at and around the reacting bonds, with all the others held. Each is for r²SCAN+rVV10's own states, and needn't suit a method whose value is between others.", "warnings": "The optimiser's points go through the program's interface for dynamics, which can warn of a trajectory's energy whenever the search jumps to an unrelated structure. A real change of electronic state at a given structure shows against its single point, and is then listed as a doubt."}, "known_errors": ["This sort of step missed our check against measurements. Against 3 measured activation energies of hydrides' and HCl's sticking on Si(001) and Ge(001), with zero-point terms added and the lowest of our mechanisms for each, r²SCAN+rVV10 was off by 0.33 eV on average (98% of their mean size), and too low in each. On the same structures the error was 0.26 eV (77%) in HSE06-D3(BJ), 0.21 eV (62%) in rev-vdW-DF2, 0.19 eV (57%) in RPBE. An apparent activation energy of sticking is only a rough measure of the saddle's energy from the gas.", "In 94 random steps of this kind, a second search with two to four times the tries found a path more than 0.1 eV lower, or one with no barrier, in 6, where barriers averaged 1.0 eV. Six slower ones hadn't ended, and neither search can find a mechanism that wasn't among its routes.", "On our structures, mostly of non-metals, VASP's single points repeated 133 of r²SCAN+rVV10's barriers to 0.008 eV on average (1% of their mean size), and 159 reaction energies to 0.012 eV (1%). A finer k-mesh moved such values by under 0.01 eV on average (under 1%), and by 0.17 eV at most.", "Energies are electronic ones, extrapolated to no smearing, with no zero-point, thermal or entropy terms and no spin–orbit coupling. They hold for this slab and coverage, and the slab's size wasn't varied for this case."], "reacting_bonds": {"site_and_mechanism": "SiH₂CH₃ goes to a surface Si atom and H to the other", "bonds_to_form": ["Si145–Si11", "H150–Si12"], "bonds_to_break": ["Si145–H150"]}, "outcome": "One saddle was found on the path.", "values": [{"quantity": "barrier"}, {"quantity": "saddle's energy from the gas"}, {"quantity": "reverse barrier"}, {"quantity": "largest rise"}, {"quantity": "adsorption energy", "definition": "The energy of the adsorbed complex less that of the reactants apart. It's negative where the gas binds, before it reacts. Only places near the reacting sites were searched.", "eV": {"r²SCAN+rVV10": -0.61, "HSE06-D3(BJ)": -0.73, "rev-vdW-DF2": -0.56, "RPBE": 0.07}, "agreement": "The slab's 3 methods with dispersion agree on the sign, and span 0.17 eV, or 28% of r²SCAN+rVV10's value. RPBE, without dispersion, has the opposite sign to r²SCAN+rVV10.", "zero_point_term_to_add_eV": {"r²SCAN+rVV10": 0.03}}, {"quantity": "reaction energy", "definition": "The energy of the path's end less that of the reactants apart. It's negative where the step releases energy. The product is the minimum in which this path ends, and may not be the lowest.", "eV": {"r²SCAN+rVV10": -2.34, "HSE06-D3(BJ)": -2.41, "rev-vdW-DF2": -2.12, "RPBE": -1.67}, "agreement": "The slab's 3 methods with dispersion agree on the sign, and span 0.29 eV, or 12% of r²SCAN+rVV10's value. RPBE, without dispersion, has the same sign as r²SCAN+rVV10.", "zero_point_term_to_add_eV": {"r²SCAN+rVV10": 0.04}}], "notes": ["HSE06-D3(BJ)'s values are less sure, since the program warned of the surface before the step, the saddle, the path's end and the adsorbed complex (dispersion reference change)."], "states": {"about": "All of these are r²SCAN+rVV10's, unless a key names another method. An atom's number is its place in the cell, and a bonded neighbour is any atom within about 1.3 times the sum of the covalent radii, which at a saddle can be a mere contact. Energies count from the surface before the step, with any arriving gas far away. An imaginary wavenumber is from DFT's curvature along a direction that the optimiser's model gave, so its size is a lower limit. Stiff vibrations are the harmonic ones above 1300 cm⁻¹, of the atoms around the reacting bonds alone. Bader's charges are left out where their basins were doubtful, and on a slab with covalent bonds between like atoms, where their signs can mislead. Löwdin's are on another scale, and are too positive by the electrons that their orbitals miss, as their mean shows. A slab's gap and edges are those of the whole thin slab at its k-points, surface states and underside included, so they aren't the material's own. Those points omit Γ, so they can overstate even the slab's gap, and serve only to compare states. Where a molecule has no bound empty level, its LUMO is a state of its box. The dipole is the whole cell's, and is positive where its positive end is on top.", "in_order": [{"state": "the surface before the step", "is": "a minimum", "bonded_neighbours_Å": {"Si11": "Si12 2.34, Si23 2.39, Si27 2.39", "Si12": "Si24 2.33, Si28 2.33, Si11 2.34"}, "loewdin_charges_e": {"Si11": -0.12, "Si12": 0.24, "mean of all atoms": 0.04}, "gap_eV": {"r²SCAN+rVV10": 0.58, "HSE06-D3(BJ)": 0.96}, "band_edges_from_the_vacuum_eV": {"r²SCAN+rVV10": {"highest_filled": -5.34, "lowest_empty": -4.76}, "HSE06-D3(BJ)": {"highest_filled": -5.51, "lowest_empty": -4.55}}, "dipole_e_Å": -0.33}, {"state": "the arriving gas", "is": "a molecule of SiCH₆", "lengths_Å": {"Si145–H150": 1.48}, "stiff_vibrations_per_cm": [1457, 1458, 2216, 2217, 2221, 3039, 3117, 3118], "bonded_neighbours_Å": {"Si145": "H152 1.48, H151 1.48, H150 1.48, C146 1.87", "H150": "Si145 1.48"}, "loewdin_charges_e": {"Si145": 0.74, "H150": -0.1, "mean of all atoms": 0.04}, "homo_lumo_gap_eV": {"r²SCAN+rVV10": 8.06, "HSE06-D3(BJ)": 8.33}}, {"state": "the adsorbed complex", "is": "a minimum off the path, the lowest that was found with the gas whole, which may lie at another site", "energy_eV": -0.61, "lengths_Å": {"Si145–H150": 1.56, "H150–Si12": 1.76, "Si145–Si12": 3.1}, "stiff_vibrations_per_cm": [1430, 1431, 1859, 2240, 2261, 3025, 3106, 3121], "bonded_neighbours_Å": {"Si12": "H150 1.76, Si24 2.35, Si28 2.36, Si11 2.40", "Si145": "H151 1.48, H152 1.48, H150 1.56, C146 1.85", "H150": "Si145 1.56, Si12 1.76"}, "loewdin_charges_e": {"Si12": 0.25, "Si145": 0.86, "H150": -0.1, "mean of all atoms": 0.04}, "gap_eV": {"r²SCAN+rVV10": 0.6, "HSE06-D3(BJ)": 0.98}, "dipole_e_Å": 0.1}, {"state": "the path's start", "is": "a minimum", "energy_eV": -0.58, "lengths_Å": {"Si145–Si11": 3.76, "H150–Si12": 1.74, "Si145–H150": 1.56}}, {"state": "the saddle", "is": "a saddle", "energy_eV": -0.28, "lengths_Å": {"Si145–Si11": 2.81, "H150–Si12": 1.58, "Si145–H150": 1.76}, "angles_deg": {"H150–Si145–Si11": 79, "Si145–H150–Si12": 115}, "imaginary_wavenumber_per_cm": 169, "stiff_vibrations_per_cm": [1441, 1449, 1799, 2188, 2242, 3013, 3096, 3117], "bonded_neighbours_Å": {"Si11": "Si23 2.37, Si27 2.37, Si12 2.39, Si145 2.81", "Si12": "H150 1.58, Si24 2.36, Si28 2.36, Si11 2.39, Si145 2.83", "Si145": "H152 1.48, H151 1.48, H150 1.76, C146 1.87, Si11 2.81, Si12 2.83", "H150": "Si12 1.58, Si145 1.76"}, "loewdin_charges_e": {"Si11": -0.16, "Si12": 0.2, "Si145": 0.81, "H150": -0.06, "mean of all atoms": 0.04}, "gap_eV": {"r²SCAN+rVV10": 0.62, "HSE06-D3(BJ)": 0.99}, "dipole_e_Å": 0.07}, {"state": "the path's end", "is": "a minimum", "energy_eV": -2.34, "lengths_Å": {"Si145–Si11": 2.34, "H150–Si12": 1.49, "Si145–H150": 4.02}, "stiff_vibrations_per_cm": [1448, 1449, 2153, 2166, 2194, 3028, 3105, 3113], "bonded_neighbours_Å": {"Si11": "Si145 2.34, Si27 2.36, Si23 2.36, Si12 2.41", "Si12": "H150 1.49, Si24 2.36, Si28 2.36, Si11 2.41", "Si145": "H152 1.49, H151 1.49, C146 1.87, Si11 2.34", "H150": "Si12 1.49"}, "loewdin_charges_e": {"Si11": 0.01, "Si12": 0.15, "Si145": 0.62, "H150": -0.04, "mean of all atoms": 0.04}, "gap_eV": {"r²SCAN+rVV10": 0.64, "HSE06-D3(BJ)": 1.02}, "dipole_e_Å": -0.1}]}, "structures": {"about": "Positions in Å of the reacting groups and the atoms that hold them, with the vacuum along +z. The slab is periodic in its plane, so two bonded atoms may be printed a cell apart. The minima and saddles are r²SCAN+rVV10's.", "the path's start": "Si11 8.30 7.69 15.31; Si12 10.62 7.69 14.69; Si23 7.81 5.89 13.81; Si24 11.41 5.67 13.78; Si27 7.81 9.49 13.81; Si28 11.41 9.70 13.77; Si145 11.22 7.46 17.67; C146 12.90 7.23 18.41; H147 12.81 7.02 19.48; H148 13.41 6.38 17.94; H149 13.52 8.11 18.28; H150 11.53 7.78 16.17; H151 10.38 6.25 17.67; H152 10.49 8.66 18.13", "the saddle": "Si11 8.34 7.69 15.17; Si12 10.69 7.69 14.74; Si23 7.80 5.85 13.79; Si24 11.41 5.66 13.77; Si27 7.80 9.54 13.78; Si28 11.41 9.72 13.78; Si145 9.96 7.31 17.44; C146 11.49 6.88 18.43; H147 11.18 6.62 19.45; H148 12.00 6.01 18.00; H149 12.19 7.71 18.48; H150 11.18 7.72 16.24; H151 9.11 6.09 17.48; H152 9.37 8.56 17.96", "the path's end": "Si11 8.45 7.69 15.02; Si12 10.86 7.69 14.98; Si23 7.80 5.81 13.74; Si24 11.41 5.72 13.80; Si27 7.79 9.56 13.75; Si28 11.41 9.66 13.81; Si145 7.41 7.61 17.11; C146 7.97 6.13 18.09; H147 7.46 6.08 19.05; H148 7.77 5.20 17.55; H149 9.05 6.18 18.28; H150 11.36 7.68 16.39; H151 5.94 7.55 16.85; H152 7.69 8.88 17.83"}, "run_times": ["relaxations with the learned potential PET-MAD and D3(BJ) (144 atoms): 34 s on 8 vCPUs (AMD EPYC).", "r²SCAN+rVV10 relaxation in our DFT code, with the learned potential PET-MAD choosing the steps, 6 runs (144 to 152 atoms): 44 to 238 s each on 16 vCPUs (AMD EPYC).", "r²SCAN+rVV10 single point in our DFT code, with a search for lower electronic states, 9 runs (144 to 152 atoms): 110 to 438 s each on 16 vCPUs (AMD EPYC, Intel Xeon).", "search for the step's paths with the learned potential PET-MAD and D3(BJ), 2 runs (152 to 166 atoms): 2,132 to 4,838 s each on 16 vCPUs (AMD EPYC, Intel Xeon).", "r²SCAN+rVV10 relaxation of a molecule in our DFT code, with the learned potential PET-MAD choosing the steps (8 atoms): 19 s on 8 vCPUs (AMD EPYC).", "r²SCAN+rVV10 single point of a molecule in our DFT code, with a search for lower electronic states (8 atoms): 18 s on 8 vCPUs (AMD EPYC).", "r²SCAN+rVV10 search for saddles and their ends in our DFT code, with the learned potential PET-MAD choosing the steps (152 atoms): 1,244 s on 16 vCPUs (AMD EPYC).", "rev-vdW-DF2 single point of a molecule in our DFT code, with a search for lower electronic states (8 atoms): 14 s on 8 vCPUs (AMD EPYC).", "RPBE single point of a molecule in our DFT code, with a search for lower electronic states (8 atoms): 9 s on 8 vCPUs (AMD EPYC).", "HSE06-D3(BJ) single point of a molecule in our DFT code, with a search for lower electronic states (8 atoms): 14 s on 8 vCPUs (AMD EPYC).", "rev-vdW-DF2 single point in our DFT code, with a search for lower electronic states (144 atoms): 59 s on 16 vCPUs (AMD EPYC).", "RPBE single point in our DFT code, with a search for lower electronic states (144 atoms): 51 s on 16 vCPUs (AMD EPYC).", "HSE06-D3(BJ) single point in our DFT code, with a search for lower electronic states (144 atoms): 22 s on one H200.", "rev-vdW-DF2 single points on 3 structures in our DFT code, with a search for lower electronic states (152 atoms): 240 s on 16 vCPUs (AMD EPYC).", "RPBE single points on 3 structures in our DFT code, with a search for lower electronic states (152 atoms): 201 s on 16 vCPUs (AMD EPYC).", "HSE06-D3(BJ) single points on 3 structures in our DFT code, with a search for lower electronic states (152 atoms): 73 s on one H200.", "r²SCAN+rVV10 force constants by finite differences in our DFT code, 4 runs (144 to 152 atoms): 368 to 911 s each on 16 vCPUs (AMD EPYC).", "r²SCAN+rVV10 force constants by finite differences in our DFT code (8 atoms): 98 s on 8 vCPUs (AMD EPYC)."]}